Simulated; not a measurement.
{"formula": "Hf3N4", "space_group": "I-43d", "property": "band gap's change with temperature", "method": {"name": "the non-adiabatic theory of Allen, Heine and Cardona, with r²SCAN's electrons and harmonic phonons from displaced atoms in a supercell, and a learned potential's thermal expansion", "program": "VASP 6.6.1, with our DFT code for the Born charges, the electronic permittivity and the expansion's effect on the gap; UPET 0.3.1 for the learned potentials; phonopy 4.13.0 to test the phonons; and our own scripts for the force constants, the longest polar waves, Fröhlich's estimate and the expansion", "known_error": "In our tests on tetrahedral group IV, III–V and II–VI semiconductors, 12 slopes near 300 K were typically 12% off measurement, mostly too gentle, and 15 zero-point shifts 40% off (most against the values in Miglio et al., arXiv:2011.12765), mostly too large in size, but other crystals may err far more: in LiH the method missed nearly all of the gap's measured fall from 0 to 300 K."}, "notes": ["Each shift, and each change of the cell, is from the static crystal, whose atoms are at rest. A band edge's shift is positive upward in energy. The edges' wave vectors are the ground state's, and a real or warm crystal may order its valleys otherwise. Excitons, spin–orbit coupling and the phonons' anharmonicity are left out.", "The thermal expansion is by the quasi-harmonic approximation to first order, in the learned potential PET-OMAD, on a structure that the potential relaxed and DFT didn't. Its strains are put on the cell that is given, and DFT gives their effect on the gap.", "Such potentials' expansions are typically 10 to 20% off measurement, and sometimes far more.", "The phonons were calculated in one supercell, of 56 atoms and with one wave vector for its electrons, and interpolated to a mesh of 14×14×14, with a correction for longer polar waves.", "The interpolation has the atoms' dipoles but not their quadrupoles, which overstates the piezoelectric coupling to sound, and can steepen the gap's fall by a few hundredths of a meV/K.", "With Hf, spin–orbit coupling can change an edge and its shift.", "Fröhlich's binding, αħω, is what the field of the polar phonons alone would give a carrier at its band edge, and is only for comparison. Its mass is the square of the mean of √m over directions and over the edge's bands, a polar phonon's energy from the edge.", "The gap at 300 K is the ground state's gap without spin–orbit coupling plus the shift, so it has that gap's error.", "The remaining notes are on the crystal's structure and ground state.", "The measured crystal that matches it was made under high pressure, and may be only metastable at normal pressure.", "A real form can lie above another if it is made at high pressure or temperature. DFT can also misrank two forms, as r²SCAN puts rutile above anatase, and hcp Co above bcc.", "The gap in r²SCAN is typically 20 to 30% too narrow, by our tests.", "With spin–orbit coupling a gap in r²SCAN is usually too narrow, so it needn't be nearer the real one than the gap without."], "caution": "The crystal's structure or ground state is in some doubt; see the notes after the results.", "values": {"slope_at_300_K_meV_per_K": 0.0, "zero_point_shift_meV": -106, "shift_at_300_K_meV": -97, "change_from_0_to_300_K_meV": 9, "band_gap_at_300_K_in_r²SCAN_eV": 1.26, "by_vibrations_at_a_fixed_lattice": {"slope_at_300_K_meV_per_K": -0.02, "zero_point_shift_meV": -109, "shift_at_300_K_meV": -104}, "by_thermal_expansion": {"slope_at_300_K_meV_per_K": 0.02, "zero_point_shift_meV": 3, "shift_at_300_K_meV": 6}, "valence_edge_at_a_fixed_lattice": {"at": "Γ", "slope_at_300_K_meV_per_K": -0.03, "zero_point_shift_meV": 61, "shift_at_300_K_meV": 49}, "conduction_edge_at_a_fixed_lattice": {"at": "Γ", "slope_at_300_K_meV_per_K": -0.05, "zero_point_shift_meV": -48, "shift_at_300_K_meV": -54}, "frohlich_coupling": {"hole": 0.88, "electron": 0.63}, "frohlich_binding_meV": {"hole": 67, "electron": 48}, "frohlich_mass_m_e": {"hole": 0.8, "electron": 0.4}, "mean_electronic_permittivity": 10.1, "mean_static_permittivity": 39.0, "mean_polar_phonon_meV": 76, "mean_phonon_meV": 45, "rms_displacement_along_one_axis_pm": {"N": {"0 K": 5.0, "300 K": 6.1}, "Hf": {"0 K": 2.7, "300 K": 5.6}}, "volume_change_in_a_learned_potential_percent": {"0 K": 0.69, "300 K": 1.17}}, "measured": ["The measured band gap is 1.8 eV, at an unstated temperature, by x-ray absorption and emission, taken here to be of the form with space group I-43d (Yablonskikh et al., Physica Status Solidi, 2014).", "A measured gap includes the effects of vibrations and of spin–orbit coupling, which usually narrow it, and an optical one is lower again by the exciton's binding. Where the gap is indirect, a value that isn't said to be direct or indirect may be the lowest direct gap.", "Measured: band gap 1.8 eV (cubic Th3P4 type, nearly direct; spectroscopy combined with theory, soft X-ray spectroscopy).", "Measured: band gap 2.05 eV (soft X-ray absorption and emission spectroscopy).", "Measured: band gap 1.8 eV (cubic (c-Hf3N4)).", "Measured on Hf3N4 (amorphous): static permittivity 30 (film, grown by atomic layer deposition)."], "structure": {"cell": {"a": 6.708}, "sites": [["Hf", "12a", 0.375, 0, 0.25], ["N", "16c", 0.0649, 0.0649, 0.0649]], "relaxed_in": "r²SCAN", "starting_structure": "a measured one from the Crystallography Open Database"}, "ground_state": {"method": "r²SCAN", "program": "our DFT code", "energy_above_hull_meV_per_atom": 87, "band_gap_eV": 1.36, "band_gap_with_spin_orbit_eV": 1.25, "magnetic_order": "none"}, "notes_on_the_results": {"notes": ["Relaxed again for the vibrations, in the same cell, the atoms move by up to 0.01 Å.", "A second learned potential, PET-MAD, gives its own expansion, likewise of a structure that it relaxed, which moves the gap by +2 meV at 0 K and +5 meV at 300 K, with a slope of +0.024 meV/K.", "Halving that mesh moves the shifts at 0 and 300 K by 11 and 8 meV, and the slope by 0.02 meV/K.", "In VASP's runs for the vibrations, the gap between the wave vectors of the ground state's edges is 1.36 eV before any shift.", "The remaining notes are on the crystal's structure and ground state.", "The crystal lies 87 meV per atom above another structure of this formula, one from OQMD in space group C2/m."]}, "run_times": {"this_property": ["Our DFT code, r²SCAN single point, 8 runs (14 atoms): from 8 s (6×6×6 k-mesh) to 15 s (7×7×7 k-mesh) on 4 vCPUs (AMD EPYC), summing to 99 s.", "Our DFT code, r²SCAN DFPT permittivity and Born charges with their ground state (14 atoms, 6×6×6 k-mesh, further k-points of its own for the field's response): 16 s on 16 vCPUs (AMD EPYC).", "The learned potential PET-OMAD, relaxation, and quasi-harmonic phonons in supercells (14-atom unit cell): 1.7 min on 4 vCPUs (AMD EPYC).", "Our DFT code, r²SCAN single point with band energies, 7 runs (14 atoms, 4×4×4 k-mesh, bands at 22 k-points): 12 s each on 4 vCPUs (AMD EPYC), summing to 84 s.", "The learned potential PET-MAD, relaxation, and quasi-harmonic phonons in supercells (14-atom unit cell): 2.7 min on 4 vCPUs (AMD EPYC)."]}}